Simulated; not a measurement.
{"formula": "La3FeSiS7", "space_group": "P6_3", "property": "lattice thermal conductivity", "of": {"temperature_K": 600}, "method": {"name": "the phonons' Boltzmann equation with three-phonon, four-phonon and isotope scattering but none by spins, and wave-like tunnelling between branches, on forces from r²SCAN", "program": "The DFT code, phono3py 4.13 and FourPhonon 1.3, with our own scripts for the force constants", "known_error": "In our tests near 300 K, some in PBEsol, crystals that were too anharmonic for this method or had imaginary modes came out at 0.3 to 4 times the measured value."}, "notes": ["The crystal is taken as perfectly ordered, and any mixing of its elements on one kind of site, as in a solid solution, would usually lower the conductivity, and greatly if their masses differ widely.", "The forces are those of the antiferromagnetic state that was calculated, at 0 K. Heat that the spins carry is left out, and so is their scattering of phonons. That scattering would lower the lattice's part, above all where the spins are disordered. In our test at 300 K, MnF₂, MnO and MnTe, and NiO and Fe₂O₃ with a U, came out at 0.7 to 1.4 times their measured conductivities, but Cr₂O₃ at 3.4 times.", "An element's sites are numbered in the order in which the structure lists them.", "Wavevectors q are in the reciprocal axes of the conventional cell.", "The remaining notes are on the crystal's structure and ground state.", "r²SCAN can choose the wrong magnetic order, or give one to a crystal that really has none."], "caution": "Some of these results are doubtful; see the notes after them.", "values": {"conductivity_W_per_m_K": null}, "structure": {"cell": {"a": 10.297, "c": 5.836}, "sites": [["La", "6c", 0.1264, 0.3563, 0], ["Fe", "2a", 0, 0, 0.2406], ["Si", "2b", "1/3", "2/3", 0.5826], ["S", "2b", "1/3", "2/3", 0.2226], ["S", "6c", 0.0841, 0.2376, 0.4753], ["S", "6c", 0.1144, 0.5883, 0.7199]], "relaxed_in": "r²SCAN", "starting_structure": "a calculated one from the Materials Project"}, "ground_state": {"method": "r²SCAN", "program": "dft", "energy_above_hull_meV_per_atom": 44, "magnetic_order": "antiferromagnetic"}, "notes_on_the_results": {"notes": ["The conductivity isn't settled, since at 600 K the calculated widths of its phonons are on average 21.1% of their frequencies, counting none as over 100%, and we trust this perturbation theory only up to 8%. Without four-phonon scattering, whose calculated rates are unsure once they are so high, the mean width would be 11.0%. The fitted force constants give no imaginary phonon.", "The solution itself came to 0.39 W/(m K), as a mean over directions. That and the figures below may be far off, and count as no values. In our tests, crystals that were too anharmonic mostly came out at 0.4 to 0.9 times their measured conductivities, but CuI at 4 times. The force constants were fitted to the forces in 58 randomly displaced supercells, with Born charges found by perturbation theory with PBEsol+U, on the crystal as relaxed in that, with a U of 3.5 eV on Fe.", "By direction, the solution came to 0.37 W/(m K) in the plane of a and b, and 0.45 along c.", "The heat capacity is 1.81 MJ/(m³ K). In displacements as large as classical thermal motion's, the cubic forces are 25% of the harmonic ones. The strongest bonds set that figure, which says little of a loosely held atom. Over all the modes, most of which carry little heat, the phonons' widths are on average 21.1% of their frequencies, and would be 11.0% without four-phonon scattering. Four-phonon collisions make 40% of the scattering of those that carry the heat.", "Half of the heat is carried by phonons below 34 cm⁻¹, and nine tenths below 206, in a spectrum that reaches 559 and whose widest gap runs from 396 to 493. Half is carried by free paths of over 2.6 nm, in modes that hold 0.43% of the heat capacity. Half is carried by phonons that are faster than 2.3 km/s, and half by those that live longer than 1.1 ps. These medians follow whichever modes still carry the heat, so more scattering can raise them.", "By frequency, in steps of 50 cm⁻¹ from zero, the shares of the heat are 68, 10, 10, 3, 2, 3 and 0%, with 5% above 350. By branch, counted from the lowest at each wavevector, the first 6 carry 20, 33, 17, 0, 0 and 1%, and the other 66 together 29%.", "These are the 8 modes with the largest shares of the heat on this mesh of 275 wavevectors, each with its number of equivalent wavevectors, its frequency, speed and lifetime, and their joint share: branch 2 at q = (1/5, 0, 0), ×6, 21 cm⁻¹, 2.7 km/s, 7.2 ps, 14.2%; branch 3 at q = (0, 0, 1/11), ×2, 24 cm⁻¹, 4.6 km/s, 6.3 ps, 8.2%; branch 1 at q = (1/5, 0, 1/11), ×12, 22 cm⁻¹, 2.3 km/s, 2.0 ps, 4.8%; branch 2 at q = (0, 0, 1/11), ×2, 15 cm⁻¹, 2.7 km/s, 9.6 ps, 4.3%; branch 3 at q = (1/5, 0, 1/11), ×12, 43 cm⁻¹, 4.1 km/s, 0.59 ps, 4.2%; branch 1 at q = (0, 0, 1/11), ×2, 14 cm⁻¹, 2.7 km/s, 8.4 ps, 3.8%; branch 3 at q = (1/5, 0, 0), ×6, 34 cm⁻¹, 4.1 km/s, 0.83 ps, 3.7%; branch 2 at q = (1/5, 0, 1/11), ×12, 24 cm⁻¹, 2.5 km/s, 0.99 ps, 2.6%. The modes nearest Γ also stand for the longer waves that the mesh misses, so their shares, and those of the lowest frequencies, depend on the mesh. The four-phonon rates are sampled at random, so the lifetime and share of a mode that is scattered mostly that way can be far off.", "It would be 32% higher without four-phonon scattering, 1% higher with one isotope of each element, and the same by relaxation times, which treat every collision as resisting the flow. Tunnelling between modes gives 68% of it, or 0.27 W/(m K), which is left out of the shares of the heat above. Our own correction for the longest sound waves, which phono3py's mesh samples poorly, gives 5% of the conductivity. In grains of 100 nm, whose walls scatter every phonon, it is 0.38 W/(m K), or 97% as much. That includes 0.27 W/(m K) of tunnelling, which was calculated again with the walls' scattering added to the modes' widths. Of the heat in those grains, tunnelling aside, half is carried below 36 cm⁻¹ and nine tenths below 224, and the lowest three branches carry 67%. With tunnelling, the conductivity within such a grain is 0.36 W/(m K) along a, 0.36 along b and 0.43 along c. Tunnelling isn't calculated again for the mean values without four-phonon scattering and with one isotope of each element, but is held at 0.27 W/(m K).", "By the fitted force constants, the lowest optical mode at Γ is 52 cm⁻¹, moving the atoms mostly perpendicular to c, with 84% of its kinetic energy on La and 15% on S (10% on S2); and the lowest mode of the waves that double the cell, at M, is 37 cm⁻¹, moving the atoms mostly perpendicular to c, with 58% of its kinetic energy on La, 24% on S (12% on S2 and 10% on S3) and 15% on Fe. Under 40 cm⁻¹ the fit can be off by tens of cm⁻¹, and can hide a weak instability. A mode can be low because its atoms are heavy, so these shares needn't show which atom is held most loosely.", "At 600 K its phonons are strongly damped. Heat then also shifts their frequencies, which is left out, and can change the value by a third or more.", "A separate calculation of its harmonic spectrum, by frozen waves, found no imaginary mode at its own wavevectors.", "The remaining notes are on the crystal's structure and ground state.", "Started from a learned potential's guess instead, DFT relaxes the crystal into another form, with space group P1 and 22.71 Å³ per atom, which is 7 meV per atom lower, and which the energy above the hull doesn't count.", "Without a U, the gap in r²SCAN of a compound with moments on an open d shell can be several times too narrow."]}, "run_times": {"this_property": ["Drawing of randomly displaced supercells: 2 s on 4 vCPUs (AMD EPYC).", "r²SCAN single point, 62 runs (spin-polarised): from 57 s (72 atoms, 2×2×2 k-mesh) to 15 min (120 atoms, 24 k-points) on 16 vCPUs (AMD EPYC), summing to 4.7 h.", "PBEsol+U single point, 4 runs (24 atoms, spin-polarised): from 23 s (16 k-points, light settings) to 52 s (36 k-points) on 4 vCPUs (AMD EPYC), summing to 2.4 min.", "PBEsol+U single point, 2 runs (24 atoms, spin-polarised): 28 s (112 k-points) and 36 s (128 k-points) on 16 vCPUs (AMD EPYC).", "PBEsol+U search for the lowest filling of the orbitals, 2 runs (24 atoms, 12 k-points, spin-polarised, light settings): 26 s to 2.8 min each on 4 vCPUs (AMD EPYC).", "PBEsol+U relaxation (24 atoms, 45 k-points, spin-polarised, 6 steps): 41 s on 16 vCPUs (AMD EPYC).", "PBEsol+U single point with band energies, 2 runs (24 atoms, 112 k-points, spin-polarised): 60 s (bands at 39 k-points) and 72 s (bands at 79 k-points) on 16 vCPUs (AMD EPYC).", "PBEsol+U DFPT permittivity and Born charges with their ground state (24 atoms, 112 k-points, further k-points of its own for the field's response, spin-polarised): 8.0 min on 16 vCPUs (AMD EPYC).", "phono3py and FourPhonon, phonon Boltzmann transport with three-phonon scattering and randomly sampled four-phonon processes, after a fit of force constants to given forces (24 atoms, 275 three-phonon q-points): 4.4 min on 16 vCPUs (AMD EPYC).", "Together these used 80 vCPU-hours."]}}